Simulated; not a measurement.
{"formula": "C12H18BaN8O10", "space_group": "C2", "property": "Seebeck coefficient against doping and temperature", "of": {"carriers": "electrons"}, "method": {"name": "Boltzmann equation at a constant relaxation time, on HSE06's bands with spin–orbit coupling, as our own script fitted them to its levels and r²SCAN's", "program": "The DFT code and BoltzTraP2 26.3.1", "known_error": "In our only tests with gaps over 1 eV in r²SCAN, on three oxides and TiCoSb, whose gaps reach 2.2 eV, it fell short of all 14 measured coefficients, typically by a third. Our checks add no k-points between the lines that a note describes, so a value can occasionally be off by several times what they show, above all where many bands cross near an edge, as in a supercell."}, "notes": ["Each mass is that of one parabolic band with as many electrons and the same conductivity or Seebeck coefficient.", "While one sign of carrier conducts, the coefficient depends on how the relaxation time changes with energy, and not on its length. The second set of values has scattering in proportion to the density of states, which in doped crystals missed measurements by more, nearly always falling short, and sometimes had the wrong sign.", "The highest power factor is sought among the dopings of 10¹⁷ to 10²¹ per cm³ that give the coefficient the carriers' own sign, and leave the Fermi level within 0.5 eV of the gap.", "Doping only moves the Fermi level in the static crystal's bands, which is crude at 10²¹ per cm³. Phonon drag and polarons are left out, and whether the crystal can be so doped or so heated isn't calculated.", "The remaining notes are on the crystal's structure and ground state.", "The gap in r²SCAN+rVV10 is typically 20 to 30% too narrow, by our tests."], "caution": "Some of these results are doubtful; see the notes after them.", "values": {"net_doping_per_cm3": [1e+18, 1e+19, 1e+20, 1e+21], "seebeck_coefficient_microvolt_per_K": {"300 K": [-710, -512, -314, -124], "600 K": [-759, -561, -362, -161], "900 K": [-774, -575, -376, -171]}, "seebeck_coefficient_with_scattering_by_density_of_states_microvolt_per_K": {"300 K": [-702, -503, -305, -116], "600 K": [-759, -560, -362, -164], "900 K": [-776, -577, -378, -174]}, "seebeck_coefficient_by_axis_microvolt_per_K": {"best conducting": {"300 K": [-715, -517, -319, -126], "600 K": [-762, -563, -364, -162], "900 K": [-775, -577, -378, -172]}, "second": {"300 K": [-619, -421, -220, -3], "600 K": [-669, -470, -271, null], "900 K": [null, null, null, null]}, "third": {"300 K": [null, null, null, null], "600 K": [null, null, null, null], "900 K": [null, null, null, null]}}, "conductivity_over_relaxation_time_1e18_per_ohm_m_s": {"300 K": [0.0041, 0.041, 0.41, 3.7], "600 K": [0.0035, 0.035, 0.34, 3.2], "900 K": [0.003, 0.03, 0.29, 2.7]}, "conductivity_over_relaxation_time_by_axis_1e18_per_ohm_m_s": {"best conducting": {"300 K": [0.012, 0.12, 1.2, 11], "600 K": [0.01, 0.1, 1.0, 9.5], "900 K": [0.0087, 0.087, 0.86, 8.0]}, "second": {"300 K": [0.00062, 0.0062, 0.057, 0.22], "600 K": [0.00025, 0.0024, 0.023, null], "900 K": [null, null, null, null]}, "third": {"300 K": [null, null, null, null], "600 K": [null, null, null, null], "900 K": [null, null, null, null]}}, "fermi_level_above_the_conduction_band_bottom_eV": {"300 K": [-0.16, -0.1, -0.04, 0.04], "600 K": [-0.37, -0.25, -0.12, 0.01], "900 K": [-0.58, -0.4, -0.22, -0.02]}, "conductivity_mass_in_electron_masses": {"300 K": [6.8, 6.8, 6.9, 7.6], "600 K": [8.1, 8.1, 8.2, 8.8], "900 K": [9.5, 9.5, 9.6, 10]}, "seebeck_mass_in_electron_masses": {"300 K": [5.4, 5.3, 5.3, 4.7], "600 K": [3.9, 3.9, 3.9, 3.4], "900 K": [2.9, 2.9, 2.9, 2.5]}, "highest_power_factor_over_relaxation_time_1e10_W_per_m_K2_s": {"300 K": 6.3, "600 K": 8.6, "900 K": 8.2}, "doping_at_that_power_factor_per_cm3": {"300 K": 5e+20, "600 K": 7e+20, "900 K": 8e+20}, "seebeck_coefficient_at_that_power_factor_microvolt_per_K": {"300 K": -172, "600 K": -188, "900 K": -196}, "gap_of_these_bands_eV": 4.2}, "structure": {"cell": {"a": 24.65, "b": 4.641, "c": 8.18, "beta": 103.92}, "sites": [["Ba", "2a", 0, 0.0157, 0], ["C", "4c", 0.0459, 0.4013, 0.3202], ["C", "4c", 0.0859, 0.5329, 0.4742], ["C", "4c", 0.1433, 0.579, 0.4379], ["C", "4c", 0.1857, 0.6966, 0.5834], ["C", "4c", 0.2228, 0.9868, 0.7855], ["C", "4c", 0.2387, 0.5977, 0.6521], ["O", "4c", 0.0213, 0.1706, 0.3399], ["O", "4c", 0.0408, 0.5307, 0.1826], ["O", "4c", 0.0831, 0.7609, 0.8668], ["O", "4c", 0.1218, 0.0471, 0.0711], ["O", "4c", 0.1677, 0.6765, 1.0123], ["N", "4c", 0.0897, 0.346, 0.6246], ["N", "4c", 0.1251, 0.8257, 0.9845], ["N", "4c", 0.1764, 0.9416, 0.668], ["N", "4c", 0.2386, 0.2845, 0.2203], ["H", "4c", 0.052, 0.243, 0.6153], ["H", "4c", 0.0683, 0.7403, 0.4991], ["H", "4c", 0.0971, 0.4721, 0.7322], ["H", "4c", 0.1215, 0.1871, 0.6368], ["H", "4c", 0.137, 0.7236, 0.3293], ["H", "4c", 0.1584, 0.3741, 0.3996], ["H", "4c", 0.199, 0.273, 0.1467], ["H", "4c", 0.2302, 0.161, 0.875], ["H", "4c", 0.2385, 0.9171, 0.3795]], "relaxed_in": "r²SCAN+rVV10", "starting_structure": "a measured one from the Crystallography Open Database"}, "ground_state": {"method": "r²SCAN+rVV10", "program": "dft", "energy_above_hull_meV_per_atom": 292, "magnetic_order": "none"}, "notes_on_the_results": {"notes": ["The electrons are so heavy that they may hop rather than move in bands, which the calculation assumes.", "The bands are r²SCAN's, corrected by a fit to HSE06's own levels at 36 k-points. Near the edges the fit misses a point that is left out of it by about 1 meV, on average.", "The bands have a gap of 4.20 eV, against a gap of 3.23 eV in r²SCAN with spin–orbit coupling.", "Within 0.3 eV of their bottom, the conduction bands have minima at the zone-boundary point k = (0.5, 0.5, 0) (one valley, in one spin–orbit branch) and at the zone-boundary point k = (0.5, 0.5, −0.5) (one valley, in one spin–orbit branch, 0.06 eV higher). Here k is in the reciprocal axes of the conventional cell. Valleys with a barrier of under 15 meV between them count as one. Where the coupling parts the spins, a valley that is named for a point may lie beside it. Where two bands cross, the interpolation can make the crossing look like a valley.", "The sums count the calculated bands' states within 1.2 eV of the band edges, with BoltzTraP2's limit on the Fermi function's argument (fd._FD_XMAX) set to 60. For the second set, our script finds the mean squared velocity at each energy in bins of 0.005 meV, on up to eight randomly shifted k-meshes.", "BoltzTraP2 interpolated the bands from 677 k-points that symmetry leaves distinct, and misses further points near the edges by about 1 meV. The crystal's lattice planes lie up to 12.0 Å apart, so each k-point near a band edge was put on a line of 16 across the zone, at right angles to those planes. As a check, the sums were repeated with lines of half as many, and with a Fourier series that is smoother from one line to the next, each time with other random shifts. That changes the given tables of Seebeck coefficients and conductivities by 2% or less, with a coefficient's size taken as at least 86 μV/K and at most 500. The values along an axis are null wherever it conducts under 2% as well as the best, since the fit's errors of a few meV can exceed the bands' own dispersion along it.", "The values without an axis are for grains of all orientations side by side. In so low a symmetry the axes are the conductivity's principal ones, which are found anew at each doping and temperature. It can conduct under 5% as well along the second and along the third as it does at best, so the coefficient there is of little use."]}, "run_times": {"this_property": ["r²SCAN single point, 2 runs (49 atoms): 12 s (25 k-points) and 19 s (96 k-points) on 16 vCPUs (AMD EPYC).", "r²SCAN single point with band energies, 2 runs (49 atoms, 25 k-points): 17 s (bands at 18 k-points) and 34 s (bands at 75 k-points) on 16 vCPUs (AMD EPYC).", "r²SCAN+SOC single point with band energies, 7 runs (49 atoms, 25 k-points): from 33 s (bands at 6 k-points) to 2.7 min (bands at 77 k-points) on 16 vCPUs (Intel Xeon), summing to 8.8 min.", "Gaussian-process model of a hybrid's correction to the bands, 3 runs: 1 to 2 s each on 4 vCPUs (AMD EPYC), summing to 5 s.", "HSE06+SOC single point with band energies, 3 runs (49 atoms, 10 k-points, light settings): from 5.3 min (bands at 9 k-points) to 6.6 min (bands at 12 k-points) on 32 vCPUs (Intel Xeon), summing to 17 min.", "r²SCAN+SOC single point with band energies, 6 runs (49 atoms, 25 k-points): from 1.9 min to 5.2 min (both of those: bands at 82 k-points) on 16 vCPUs (Intel Xeon), summing to 22 min.", "BoltzTraP2, band interpolation and Boltzmann transport, 3 runs (49 atoms): from 9 s (4 bands, 345 irreducible k-points) to 34 s (8 bands, 677 irreducible k-points) on 4 vCPUs, summing to 57 s.", "BoltzTraP2, band interpolation and search for valleys (49 atoms, 4 bands, 190 irreducible k-points): 5 s on 4 vCPUs (Intel Xeon).", "Together these used 18 vCPU-hours."]}}